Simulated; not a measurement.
{"formula": "NH4NaMnP2O7·3H2O", "space_group": "Cc", "property": "magnetic ground state among collinear orders", "method": {"name": "r²SCAN+U (U = 1.7 eV on Mn)", "program": "dft", "known_error": "On oxides and halides with a U in our tests, it told rightly whether a magnet has a net moment or is an antiferromagnet in 158 of 184, missed measured ordered moments by 0.3 μB on average, and gave an order to 10 of 11 that really have none. Its competing phases and elements may have used one too. Put on one zero, their energies agreed within 0.13 meV per atom in nine of ten, but about one magnetic run in fifty ended in another state."}, "notes": ["The moments are spins alone, and a site's is that within a sphere whose radius is about 0.4 of its atom's shortest bond.", "In our tests on oxides of divalent Mn or Ni, the gap in r²SCAN with a U was mostly too narrow, by up to 1.8 eV."], "caution": "Some of these results are doubtful; see the notes after them.", "structure": {"cell": {"a": 10.067, "b": 16.268, "c": 5.575, "beta": 103.93}, "sites": [["Na", "4a", 0.0053, 0.0606, 0.0015], ["Mn", "4a", 0.0378, 0.2569, 0.7725], ["P", "4a", 0.3312, 0.3727, 0.9028], ["P", "4a", 0.3508, 0.2123, 0.6939], ["O", "4a", 0.1506, 0.1811, 0.0989], ["O", "4a", 0.1553, 0.0375, 0.7353], ["O", "4a", 0.1764, 0.3605, 0.8579], ["O", "4a", 0.1958, 0.2023, 0.5991], ["O", "4a", 0.3646, 0.4559, 0.8134], ["O", "4a", 0.3819, 0.3096, 0.7132], ["O", "4a", 0.405, 0.038, 0.2492], ["O", "4a", 0.403, 0.177, 0.9538], ["O", "4a", 0.4085, 0.3488, 0.1619], ["O", "4a", 0.4285, 0.1806, 0.5111], ["N", "4a", 0.1418, 0.4356, 0.3189], ["H", "4a", 0.0552, 0.4724, 0.2898], ["H", "4a", 0.1476, 0.4018, 0.4763], ["H", "4a", 0.1355, 0.3971, 0.1696], ["H", "4a", 0.1581, 0.0915, 0.6617], ["H", "4a", 0.1591, 0.1949, 0.2738], ["H", "4a", 0.2441, 0.1757, 0.08], ["H", "4a", 0.2279, 0.4728, 0.3381], ["H", "4a", 0.2429, 0.0119, 0.7349], ["H", "4a", 0.3958, 0.0691, 0.0966], ["H", "4a", 0.4133, 0.0831, 0.3698]], "relaxed_in": "r²SCAN+U (U = 1.7 eV on Mn)", "starting_structure": "a measured one from the Crystallography Open Database"}, "values": {"magnetic_order": "antiferromagnetic", "kind_of_order_is_decided_in_this_method": true, "net_moment_μB_per_formula_unit": 0.0, "site_moments_μB": {"Mn": [4.28, -4.28]}, "list_of_orders": [{"order": "the ground state's order (spins opposed in all of the Mn–Mn pairs at 5.14 Å, none at 5.57 Å and all at 8.39 Å)", "energy_meV_per_magnetic_atom": -1.6}, {"order": "spins opposed in all of the Mn–Mn pairs at 5.14 Å, none at 5.57 Å and none at 8.39 Å", "energy_meV_per_magnetic_atom": -1.6}, {"order": "spins opposed in all of the Mn–Mn pairs at 5.14 Å, all at 5.57 Å and half at 8.39 Å", "energy_meV_per_magnetic_atom": -1.5}, {"order": "spins opposed in half of the Mn–Mn pairs at 5.14 Å, all at 5.57 Å and half at 8.39 Å", "energy_meV_per_magnetic_atom": -1.3}, {"order": "parallel spins", "energy_meV_per_magnetic_atom": 0}]}, "ground_state": {"method": "r²SCAN+U", "program": "dft", "energy_above_hull_meV_per_atom": 0}, "notes_on_the_results": {"notes": ["By their coarse meshes of k-points, the list's energies can be several meV off.", "Spins are opposed in all of the Mn–Mn pairs at 5.14 Å and in none at 5.57 Å. The spins form alternating (110) layers, 4.1 to 4.3 Å apart.", "This is the lowest state found from nine collinear starts. The list's distances and energies, per Mn, are from rougher runs with fewer k-points, on the structure relaxed from parallel spins. With the full k-points, and relaxed only where that promised a gain, this state lies 1.6 meV per Mn below parallel spins. Relaxing this order promised next to no gain, so its structure is the one to which the parallel start relaxed. The list leaves out further states, from −1.2 up."]}}